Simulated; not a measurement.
{"property": "XPS core-level shifts at a defect", "host": "monoclinic HfO₂", "formula": "HfO2", "space_group": "P2_1/c", "defect": "Ta on a site of Hf next to Y on a site of Hf", "symbol": "Ta_Hf–Y_Hf(0)", "charge": 0, "series": ["Core-level shifts of Ta in monoclinic HfO₂", "Core-level shifts of Y in monoclinic HfO₂", "Core-level shifts of the host's atoms around a guest on a site of Hf next to Y on a site of Hf in monoclinic HfO₂"], "method": "Every value is calculated by DFT, and not measured, in the plane-wave PAW program VASP 6.6.1. The cell has 144 sites, on a lattice from r²SCAN in our DFT code, with one mean-value k-point, a cutoff of 410 eV and the PAW files Hf_sv_GW, O, Ta_pv and Y_sv. The start is the lowest state of this charge in an earlier search of many sites, shapes and spins, in r²SCAN and HSE06. Its relaxation is in the meta-GGA r²SCAN, as a closed shell. That state's bonds, charges and core levels are used to choose at most three atoms, within 5.5 Å of the defect. On that structure, r²SCAN, the screened hybrid HSE06 and the GGA PBEsol give each one's binding energy as the difference of two total energies (ΔSCF), without and with a whole core hole. Its electron leaves the cell, the valence electrons relax, and the atoms and the other core electrons are held. The hole has no spin, and there is no spin–orbit coupling. Such an energy holds a constant of the PAW file, so only its shift is given, from a reference in the same supercell. Our own code aligns each cell with the perfect one by its far atoms' core levels, and takes out the potential of a charged defect's images, as Kumagai and Oba's point charges (Phys. Rev. B 89, 195205) in the crystal's calculated static permittivity. Bader charges are from critic2, with the smooth valence density summed in the whole density's basins, so they can differ from all-electron ones. The warm-ups start from neutral atoms' density, which in a charged cell draws a harmless warning from VASP's mixer (BRMIX).", "definitions": "A positive shift is to a higher binding energy. It's that between two peaks of one sample, with one Fermi level, in the limit of few defects. A defect that moves the Fermi level also moves all the peaks together, which isn't counted. A charged defect's own potential is counted, with no screening by free carriers or by a nearby defect of the other sign. The initial-state part is from the Kohn–Sham core level in the ground state, and the screening part is the rest, which is negative where the electrons screen the hole better than at the reference. The final state is the one that an SCF with a closed shell reached, and there are no satellites, widths or intensities. Few atoms lie beside a dilute defect, so a shift doesn't show that its peak could be seen. A small v is a vacancy.", "lab_check": "This method missed its lab check, whose mark was a mean miss of 25%. On 36 shifts of a host's atom with one or two known bonds changed, r²SCAN's mean miss was 0.63 eV, or 56% of the measured shifts' mean size (59% in HSE06 and 52% in PBEsol). Of the 34 that were measured at 0.3 eV or more, it gave 33 the right sign and 1 almost no shift, but it gave the smaller shift of Si–H in silicon the wrong sign. All are lines of O, C, Si, Ge or As, so no metal's line was checked, and none was measured at a lone defect in a bulk crystal. They are of the same bond at a surface, at an interface or in a film, where its strain, screening and charge differ. Our shift was too large in 13 of the 14 where our defect was charged (mostly O–H), and too small in 15 of the 22 where it was neutral. On 6 shifts between two forms of a guest, mostly in heavily doped or implanted samples, r²SCAN's mean miss was 2.55 eV (89%), with every sign right. Most of that miss is from two shifts in SiO₂ between forms of opposite charge, which it made about 2.5 times too large.", "known_error": "In our tests in r²SCAN, a cell about twice as large moved 35 shifts at 16 charged defects by a mean 0.02 eV (1.5% of their mean size) and at most 0.08, and 12 shifts at 6 neutral ones by a mean 0.04 eV (6%) and at most 0.15, at a deep defect in silicon. A cutoff of 600 eV with harder PAW files for the light elements moved 20 shifts by a mean 0.01 eV (0.7%). Like atoms' core levels in the perfect cells differ by up to 0.04 eV, and mostly by under 0.01, so a shift of under 0.1 eV means little. Searching 61 defects again, with three times the random moves, found a lower state at 7 of their 183 stable charges (4%).", "notes": ["In our test on one pair of gas molecules, the frozen core of this PAW file for Ta made the Ta 4f shift 16% larger than all-electron ΔSCF's in PySCF."], "lines": [{"line": "Ta 4f", "atom": "Ta1", "which": "the defect's own Ta", "neighbours_in_r²SCAN": "7 O at 1.91 to 2.21 Å", "Bader_charge_in_r²SCAN_e": 2.93, "against": "the line of Ta_Hf(+1) in the same crystal", "shift_eV": {"r²SCAN": -0.29, "HSE06": -0.31, "PBEsol": -0.28}, "agreement_between_methods": "The three methods agree on the sign. They span 0.03 eV, or 10% of their mean size.", "parts_in_r²SCAN_eV": {"initial_state": -0.31, "screening": 0.02}, "alignment_and_images_included_in_r²SCAN_eV": -0.23, "reference_sites_in_r²SCAN": [{"neighbours": "7 O at 1.94 to 2.21 Å", "Bader_charge_e": 2.94}]}, {"line": "Y 3d", "atom": "Y2", "which": "the defect's own Y", "neighbours_in_r²SCAN": "7 O at 2.16 to 2.33 Å", "Bader_charge_in_r²SCAN_e": 2.23, "against": "the line of Y_Hf(-1) in the same crystal", "shift_eV": {"r²SCAN": 0.3, "HSE06": 0.31, "PBEsol": 0.29}, "agreement_between_methods": "The three methods agree on the sign. They span 0.02 eV, or 7% of their mean size.", "parts_in_r²SCAN_eV": {"initial_state": 0.31, "screening": -0.01}, "alignment_and_images_included_in_r²SCAN_eV": 0.13, "reference_sites_in_r²SCAN": [{"neighbours": "7 O at 2.16 to 2.35 Å", "Bader_charge_e": 2.23}]}, {"line": "O 1s", "atom": "O3", "which": "the O whose bonds the defect changes most, or one of several such, which is on or near a site of its own, 1.9 Å from the nearest part of the defect", "neighbours_in_r²SCAN": "1 Ta at 1.91 Å, 1 Hf at 2.16 Å and 1 Y at 2.22 Å", "Bader_charge_in_r²SCAN_e": -1.24, "against": "the line of O on the same kind of site in the perfect crystal", "shift_eV": {"r²SCAN": 0.11, "HSE06": 0.12, "PBEsol": 0.1}, "shift_from_the_mean_line_of_all_its_sites_eV": {"r²SCAN": -0.13, "HSE06": -0.14, "PBEsol": -0.13}, "agreement_between_methods": "The three methods don't settle the sign, as at least one is within 0.1 eV of zero. They span 0.02 eV, or 18% of their mean size.", "parts_in_r²SCAN_eV": {"initial_state": 0.23, "screening": -0.12}, "alignment_and_images_included_in_r²SCAN_eV": -0.1, "reference_sites_in_r²SCAN": [{"share": 0.5, "neighbours": "4 Hf at 2.14 to 2.25 Å", "Bader_charge_e": -1.35, "shift_from_the_mean_eV": 0.24}, {"is_this_atom's": true, "share": 0.5, "neighbours": "3 Hf at 2.04 to 2.14 Å", "Bader_charge_e": -1.29, "shift_from_the_mean_eV": -0.24}]}], "structure_in_r²SCAN": {"shape": "One Ta lies on a 7-fold site of Hf, with 7 O at 1.91 to 2.21 Å. One Y lies on a 7-fold site of Hf, with 7 O at 2.16 to 2.33 Å. Those two atoms are 3.95 Å apart.", "largest_force_eV_per_Å": 0.03, "triplet_above_the_closed_shell_at_this_structure_and_k_point_eV": 4.45, "nearest_and_most_shifted_atoms": {"columns": "atom, x, y and z (Å from the defect's middle), Bader charge (e), and initial-state shift (eV; Hf 4f, O 1s, Ta 4f and Y 3d) from its own site in the perfect crystal, or for one of the defect's own atoms from its reference", "rows": ["Ta1 1.446 1.331 -0.221 +2.93 -0.31", "Y2 -1.446 -1.330 0.221 +2.23 +0.31", "O3 -0.153 0.329 -0.498 -1.24 +0.23", "O4 0.322 2.778 0.460 -1.25 +0.57", "O5 2.077 -0.101 1.141 -1.33 +0.31", "O6 0.754 1.951 -2.085 -1.27 +0.28", "O7 2.983 2.394 -1.148 -1.33 +0.33", "O8 0.394 -2.406 0.548 -1.31 -0.32", "O9 2.564 2.331 1.398 -1.33 +0.23", "O10 2.497 -0.211 -1.406 -1.34 +0.15", "O11 -2.162 -2.847 -1.264 -1.36 -0.24", "O12 -0.663 -0.611 2.219 -1.30 -0.31", "O13 -3.093 -0.120 1.271 -1.36 -0.29", "O14 -2.602 -2.909 1.461 -1.35 -0.17", "O15 -2.583 -0.198 -1.467 -1.36 -0.13", "Hf16 1.009 -1.739 2.411 +2.64 -0.12"]}, "references": {"Ta_Hf(+1)": "One Ta lies on a 7-fold site of Hf, with 7 O at 1.94 to 2.21 Å.", "Y_Hf(-1)": "One Y lies on a 7-fold site of Hf, with 7 O at 2.16 to 2.35 Å."}, "primitive_cell_Å": ["5.1136 0.0000 -0.0068", "0.0000 5.1816 0.0000", "-0.8647 0.0000 5.2237"], "supercell_matrix": [[-1, 2, -1], [1, 2, 1], [2, -1, -1]], "nearest_image_Å": 12.4}, "run_times": ["r²SCAN relaxation in VASP, with core levels and a triplet's single point, 3 runs (144 atoms): 671 to 895 s each on 16 vCPUs (AMD EPYC).", "r²SCAN relaxation of the perfect cell in VASP, with core levels and Bader charges (144 atoms): 341 s on 16 vCPUs (AMD EPYC).", "r²SCAN single point in VASP, and its Bader charges in critic2, 4 runs (144 atoms): 262 to 338 s each on 16 vCPUs (AMD EPYC, Intel Xeon).", "r²SCAN single points without a core hole and with each, in VASP, from a semilocal warm-up, 4 runs (144 atoms): 554 to 1,394 s each on 16 vCPUs (AMD EPYC).", "HSE06 single point without a core hole, in VASP, from a semilocal warm-up, 4 runs (144 atoms): 1,096 to 1,991 s each on 16 vCPUs (AMD EPYC, Intel Xeon).", "HSE06 single point with a core hole, in VASP, from a semilocal warm-up, 7 runs (144 atoms): 1,254 to 2,372 s each on 16 vCPUs (AMD EPYC, Intel Xeon).", "PBEsol single points without a core hole and with each, in VASP, from a semilocal warm-up, 4 runs (144 atoms): 313 to 611 s each on 16 vCPUs (AMD EPYC).", "PBEsol single point without a core hole, in VASP, from a semilocal warm-up (144 atoms): 222 s on 16 vCPUs (AMD EPYC)."]}